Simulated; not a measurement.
{"subject": "Diffusion of one Ru adatom on Ru(0001) with Ir in a quarter of its top layer", "series": ["Adatoms on Ru(0001) with Ir in a quarter of its top layer, in which the adatom changes", "Ru adatoms on Ru(0001), with a solute in a quarter of its top layer, in which the solute changes"], "substrate": "The cell has Ir₄Ru₆₀ and one adatom, in 10.79 × 10.79 Å at 60°, and is 21.9 Å high. It was cut from the hcp crystal (a = 2.697 Å in r²SCAN+rVV10, and r²SCAN+rVV10's c/a of 1.577), with close-packed rows along x, and its lowest 32 atoms are held. The added element's arrangement is a chosen model, p(2×2), and wasn't compared with others, such as mixed, clustered or misfitted ones. The clean slab was relaxed in each semilocal method, also from one random shake, which found nothing lower by over 0.02 eV. No other reconstruction was tried, whatever the real face does.", "method": {"r²SCAN+rVV10": "Plane-wave PAW in the DFT code, with a cutoff of 570 eV (the middle of a smooth one), 3 × 3 k-points centred on Γ, Gaussian smearing of 0.15 eV extrapolated to zero, and a dipole correction. Spin is collinear, with a free moment. Each site and saddle is converged to 0.03 eV/Å on DFT's own forces, and each saddle's DFT curvature along its path is negative or nearly zero, unless a doubt says otherwise. Forces had an SCF tolerance of 1e-6 eV an atom, which is looser than the default. Each energy had the default, and the program's search for lower electronic states.", "PBEsol": "Converged in the same way at its own lattice constant (-0.2%), with a cutoff of 420 eV. Its points began at r²SCAN+rVV10's, and it had no search of its own for other sites or paths.", "RPBE": "Converged in the same way at its own lattice constant (+1.4%), with a cutoff of 420 eV. Its points began at r²SCAN+rVV10's, and it had no search of its own for other sites or paths.", "search": "The learned potential PET-MAD-S v1.6.0 and then PET-OMat-S v1.0.0, corrected to this case's 21 r²SCAN+rVV10 points, proposed the structures. From 9 unlike places it found 4 sites and traced 3 paths between sites, and 5 exchanges with one surface atom, of which DFT followed the lowest if it came within about 0.6 eV of the hops. Every energy here is DFT's, but which sites a saddle joins, and the stability of each point in other directions, rest on that corrected potential. An exchange that DFT didn't follow can still end far below the adatom's lowest site.", "left_out": "The energies have no zero-point or thermal part, and no spin–orbit coupling. The cell is neutral, and the surface has no defects but those named."}, "known_errors": ["No measurement on a strained, capped, alloyed or partly covered metal was compared. Against 87 measured barriers on flat faces, mostly of metals, r²SCAN+rVV10's median error is 26% (0.08 eV), more often too high than too low, which misses our mark of 20%. Between cases that share an adatom or a substrate and differ by over 0.1 eV, it has the right order in 169 of 186 pairs, with a mean error of 47% of the mean difference. The measurements have errors too, and those of different laboratories sometimes differ severalfold. On the 67 that all three have, the median errors are 25% in r²SCAN+rVV10, 26% in PBEsol and 19% in RPBE.", "Against 26 measured adsorption energies of metal atoms, nearly all on metals, r²SCAN+rVV10's median error is 26% (0.53 eV; always guessing the measured median gives 15%), and it binds too strongly in 21. That misses our mark of 10%.", "A harder search from other starts, begun on another potential, was made for 24 random cases of this sort. It changed none of 31 barriers by over 0.03 eV, and 2 more had a value in only one of the searches. Rearranged structures are only met by chance, and it met one over 0.1 eV below the usual search's lowest in 1 of those cases. In one its lowest site was 1.6 eV (20%) higher.", "In 15 random cases on flat metals, two more layers with a finer k-mesh and more vacuum changed barriers by a mean of 0.01 eV (2% of their mean size) and at most 0.03 eV, and adsorption energies by a mean of 0.04 eV (1% or less of their mean size) and at most 0.14 eV. In 1 case the larger cell gave no barrier. In one more the two cells' lowest sites were unlike structures, 2.8 eV apart.", "In 11 random cases on flat metals, a wider cell changed barriers by a mean of 0.01 eV (3% of their mean size) and at most 0.07 eV, and adsorption energies by a mean of 0.04 eV (1% of their mean size) and at most 0.11 eV. In one more the two cells' lowest sites were unlike structures, 1.1 eV apart."], "meanings": "An adsorption energy is from the clean slab and the free atom, and is negative where the atom binds. A barrier for hopping is the highest saddle on the lowest route that was found from the adatom's lowest site to a copy of it, less that site's energy. A structure counts as rearranged, and not as a site, if an atom of the slab has left its place, or if the adatom lies over 2 Å below where it would touch the slab from above (by covalent radii).", "doubts": ["Some of these results are doubtful; see the notes after them."], "energies_eV": {"barrier for hopping, in the easiest direction": {"r²SCAN+rVV10": 0.365, "PBEsol": 0.617, "RPBE": 0.498}, "adsorption energy": {"r²SCAN+rVV10": -5.126, "PBEsol": -6.1, "RPBE": -4.644}}, "agreement_between_methods": ["The barrier for hopping spans 0.252 eV among these 3 methods, or 51% of their mean size.", "The adsorption energy spans 1.456 eV among these 3 methods, or 28% of their mean size.", "They agree on the sign of each energy that more than one of them gives."], "rates_per_second": {"about": "At 25, 100, 250 and 400 °C, for crossing one copy of that saddle from the site that its barrier counts from, by transition-state theory with no tunnelling or recrossing. Every method takes r²SCAN+rVV10's prefactors, which treat the adatom alone, on a held slab, as a quantum harmonic oscillator. The prefactors haven't been checked against measurements, and an error of 0.1 eV in a barrier changes a rate 49-fold at 25 °C and 5.6-fold at 400 °C.", "hopping, in the easiest direction": {"prefactor": "2.4e12, 2.4e12, 2.4e12, 2.4e12 (from vibrations of 3.1, 3.1 and 4.7 THz at the site, and 3.4 and 5.7 THz across the saddle)", "r²SCAN+rVV10": "1.6e6, 2.9e7, 7.4e8, 4.5e9", "PBEsol": "9.1e1, 1.1e4, 2.8e6, 5.9e7", "RPBE": "9.3e3, 4.6e5, 3.9e7, 4.6e8", "fastest_over_slowest": "1.8e4, 2.5e3, 2.7e2, 77"}}, "routes_in_r²SCAN+rVV10": {"barrier for hopping, in the easiest direction": "Routes of this height span the whole plane. On the corrected potential one of them has 4 moves, of 1.5, 1.6, 1.6 and 1.5 Å, and advances by (-2.7, 4.7) Å."}, "sites_and_saddles_in_r²SCAN+rVV10": {"lowest site": {"place": "an hcp hollow (above an atom of the second layer)", "nearest_neighbours_A": "3 Ru at 2.38", "height_over_the_clean_slab's_outermost_atom_A": 1.7, "most_displaced_atom_of_the_slab": "Ru, by 0.15 Å", "adatom's_Bader_charge_e": 0.03, "adatom's_Hirshfeld_moment_muB": 1.25, "cell's_moment_muB": 2.21, "change_in_the_work_function_eV": -0.48, "atoms_around_the_adatom_A": "Ru 0.00 0.00 0.00; Ru 0.00 1.70 -1.67; Ru 1.47 -0.85 -1.67; Ru -1.47 -0.85 -1.67; Ir 2.71 1.57 -1.70; Ir -2.71 1.57 -1.70; Ir 0.00 -3.13 -1.70; Ru 0.00 0.00 -3.80"}, "saddle of the hop": {"energy_over_the_lowest_site_eV": 0.365, "place": "0.2 Å from a bridge", "nearest_neighbours_A": "1 Ru at 2.38, 1 Ir at 2.43, 1 Ru at 2.85", "height_over_the_clean_slab's_outermost_atom_A": 1.94, "most_displaced_atom_of_the_slab": "Ir, by 0.09 Å", "adatom's_Bader_charge_e": 0.16, "adatom's_Hirshfeld_moment_muB": 2.28, "cell's_moment_muB": 3.31, "change_in_the_work_function_eV": -0.58, "adatom's_rough_share_of_the_motion_along_the_path": 0.96, "atoms_around_the_adatom_A": "Ru 0.00 0.00 0.00; Ru -0.84 1.10 -1.94; Ir 0.59 -1.38 -1.92; Ru 1.86 1.01 -1.90; Ru -2.16 -1.31 -1.93; Ru 0.53 3.37 -1.95; Ru 3.25 -1.31 -1.96; Ru -3.52 1.02 -1.96; Ru -0.82 -0.54 -4.05"}, "other site 1": {"energy_over_the_lowest_site_eV": 0.006, "place": "an hcp hollow (above an atom of the second layer)", "nearest_neighbours_A": "2 Ru at 2.40, 1 Ir at 2.47", "height_over_the_clean_slab's_outermost_atom_A": 1.8, "most_displaced_atom_of_the_slab": "Ru, by 0.13 Å", "adatom's_Bader_charge_e": 0.09, "adatom's_Hirshfeld_moment_muB": 1.72, "cell's_moment_muB": 2.83, "change_in_the_work_function_eV": -0.53, "atoms_around_the_adatom_A": "Ru 0.00 0.00 0.00; Ru 1.45 -0.74 -1.76; Ru -1.45 -0.74 -1.76; Ir 0.00 1.74 -1.75; Ru 0.00 -3.03 -1.81; Ru 2.71 1.66 -1.82; Ru -2.71 1.66 -1.82; Ru 0.00 0.09 -3.90"}}, "clean_surface": {"work_function_eV": {"r²SCAN+rVV10": 5.27, "PBEsol": 5.29, "RPBE": 4.96}, "top_layer's_d_band_centre_from_the_Fermi_level_eV": {"r²SCAN+rVV10": {"Ir": -2.27, "Ru": -1.58}}}, "free_atom": {"moment_muB": {"r²SCAN+rVV10": 4.0, "PBEsol": 4.0, "RPBE": 4.0}}, "notes_on_the_results": {"doubts": ["For the clean slab, the program warned in r²SCAN+rVV10 that it couldn't rule out a lower magnetic state.", "The methods give the adatom unlike spins at its lowest site, with 1.2 μB in r²SCAN+rVV10, 0.0 μB in PBEsol and 0.0 μB in RPBE."]}, "run_times": ["r²SCAN+rVV10 relaxation of a bulk metal in the DFT code (2 atoms): 12 s on 8 vCPUs (AMD EPYC).", "r²SCAN+rVV10 relaxation of a clean slab (64 atoms): 1,536 s on 16 vCPUs (AMD EPYC).", "search for sites and paths on the learned potential PET-MAD-S v1.6.0 (65 atoms): 173 s on 8 vCPUs (Intel Xeon).", "r²SCAN+rVV10 single points that steer the search in the DFT code, 4 runs (65 atoms): 100 to 694 s each on 16 vCPUs (AMD EPYC, Intel Xeon).", "search for sites and paths on the learned potential PET-OMat-S v1.0.0, corrected to the DFT points so far, 3 runs (65 atoms): 81 to 187 s each on 8 vCPUs (AMD EPYC, Intel Xeon).", "r²SCAN+rVV10 points that settle a minimum, and its search for lower states, in the DFT code, 2 runs (65 atoms): 1,106 to 1,685 s each on 16 vCPUs (AMD EPYC, Intel Xeon).", "r²SCAN+rVV10 points that settle a saddle, and its search for lower states, in the DFT code, 2 runs (65 atoms): 1,746 to 2,110 s each on 16 vCPUs (Intel Xeon).", "r²SCAN+rVV10 single point of a clean slab, with the search for lower states, in the DFT code (64 atoms): 1,690 s on 16 vCPUs (Intel Xeon).", "r²SCAN+rVV10 states of a free atom in the DFT code (1 atoms): 60 s on 8 vCPUs (AMD EPYC).", "r²SCAN+rVV10 single points for the adatom's vibrations in the DFT code, 2 runs (65 atoms): 665 to 748 s each on 16 vCPUs (Intel Xeon).", "PBEsol relaxation of a bulk metal in the DFT code (2 atoms): 8 s on 8 vCPUs (AMD EPYC).", "PBEsol relaxation of a clean slab, 2 runs (64 atoms): 22 to 223 s each on 16 vCPUs (AMD EPYC).", "PBEsol single point of a clean slab, with the search for lower states, in the DFT code (64 atoms): 533 s on 16 vCPUs (Intel Xeon).", "PBEsol states of a free atom in the DFT code (1 atoms): 14 s on 8 vCPUs (AMD EPYC).", "PBEsol points that settle a minimum, and its search for lower states, in the DFT code, 2 runs (65 atoms): 259 to 279 s each on 16 vCPUs (AMD EPYC, Intel Xeon).", "PBEsol points that settle a saddle, and its search for lower states, in the DFT code, 2 runs (65 atoms): 471 to 611 s each on 16 vCPUs (AMD EPYC, Intel Xeon).", "RPBE relaxation of a bulk metal in the DFT code (2 atoms): 8 s on 8 vCPUs (AMD EPYC).", "RPBE relaxation of a clean slab, 2 runs (64 atoms): 55 to 300 s each on 16 vCPUs (AMD EPYC, Intel Xeon).", "RPBE single point of a clean slab, with the search for lower states, in the DFT code (64 atoms): 159 s on 16 vCPUs (AMD EPYC).", "RPBE states of a free atom in the DFT code (1 atoms): 16 s on 8 vCPUs (AMD EPYC).", "RPBE points that settle a minimum, and its search for lower states, in the DFT code, 2 runs (65 atoms): 253 to 281 s each on 16 vCPUs (AMD EPYC).", "RPBE points that settle a saddle, and its search for lower states, in the DFT code, 2 runs (65 atoms): 306 to 639 s each on 16 vCPUs (AMD EPYC, Intel Xeon)."]}